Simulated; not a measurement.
{"formula": "C16H19NO3S", "space_group": "P1", "property": "relaxed structure and formation energy", "method": {"name": "r²SCAN+rVV10", "program": "dft", "known_error": "On molecular and organic crystals with hydrogen in our tests, none with a Hubbard U, it put 14 formation energies 0.1 eV per atom below their measured enthalpies, and made volumes 5% too small, on average. Its competing phases and elements may have used any of our builds. Put on one zero, their energies agreed within 0.13 meV per atom in nine of ten, but about one magnetic run in fifty ended in another state."}, "notes": ["The hull is built from a list of measured and predicted phases of these elements, in the same method. Most of those were relaxed by a learned potential and then loosely by DFT, which in a few left the potential's cell as it was.", "The formation energy leaves out zero-point energy, which matters with so much hydrogen.", "The cohesive energy is relative to free atoms, and not to free molecules.", "An organic compound can lie far above the hull and still keep, since its bonds change only over high barriers.", "The groups are judged by their atoms' distances, and leave out bonds to metals.", "A label such as C1 counts that element's sites, in the structure's order.", "The formation energy is relative to graphite, H₂ molecules, O₂ molecules, N₂ molecules and orthorhombic S₈.", "Our list of phases has no other structure of this formula, so none was compared.", "In a crystal of molecules, the gap in r²SCAN+rVV10 was typically 35 to 45% narrower than by G₀W₀ in our tests."], "structure": {"cell": {"a": 7.362, "b": 7.896, "c": 12.734, "alpha": 99.73, "beta": 89.33, "gamma": 98.78}, "sites": [["C", "1a", 0, 0, 0], ["C", "1a", -0.0014, 0.1458, 0.1931], ["C", "1a", -0.0038, 0.4393, 0.46], ["C", "1a", 0.0211, 0.3009, 0.2767], ["C", "1a", 0.0282, 0.1682, 0.0785], ["C", "1a", 0.0398, 0.6013, 0.4301], ["C", "1a", 0.071, 0.4667, 0.2494], ["C", "1a", 0.0859, 0.5993, 0.7501], ["C", "1a", 0.0793, 0.6164, 0.3246], ["C", "1a", 0.1226, 0.7793, 0.8199], ["C", "1a", 0.1391, 0.8816, 0.015], ["C", "1a", 0.1622, 0.482, 0.8176], ["C", "1a", 0.1595, 0.5781, 0.931], ["C", "1a", 0.4305, 0.1274, 0.3627], ["C", "1a", 0.4825, -0.0141, 0.5434], ["C", "1a", 0.4893, 0.8371, 0.4668], ["C", "1a", 0.5128, 0.9746, 0.6521], ["C", "1a", 0.5202, 0.1295, 0.7356], ["C", "1a", 0.5215, 0.6824, 0.4953], ["C", "1a", 0.5432, 0.8154, 0.6784], ["C", "1a", 0.5472, 0.6694, 0.6016], ["C", "1a", 0.5462, 0.7908, 0.1271], ["C", "1a", 0.5532, 0.2727, 0.9306], ["C", "1a", 0.5622, 0.3487, 0.1192], ["C", "1a", 0.5746, 0.7104, 0.0126], ["C", "1a", 0.5843, 0.1206, 0.8462], ["C", "1a", 0.6199, 0.6734, 0.1959], ["C", "1a", 0.6811, 0.5234, 0.1166], ["C", "1a", 0.6779, 0.4417, 0.9199], ["C", "1a", 0.9317, 0.138, 0.5674], ["C", "1a", 0.9822, 0.8989, 0.8146], ["C", "1a", 0.9865, 0.2858, 0.3852], ["H", "1a", 0.0673, 0.2009, 0.5986], ["H", "1a", 0.0443, 0.7171, 0.4902], ["H", "1a", 0.0865, 0.3504, 0.8108], ["H", "1a", 0.1027, 0.4783, 0.1674], ["H", "1a", 0.1123, 0.7434, 0.3013], ["H", "1a", 0.1131, 0.8296, 0.0886], ["H", "1a", 0.1525, 0.5991, 0.6732], ["H", "1a", 0.1645, 0.2402, 0.0683], ["H", "1a", 0.2589, 0.8478, 0.8043], ["H", "1a", 0.2788, 0.9557, 0.0177], ["H", "1a", 0.3052, 0.4691, 0.7986], ["H", "1a", 0.3131, 0.0278, 0.3356], ["H", "1a", 0.3995, 0.7943, 0.1373], ["H", "1a", 0.409, 0.2942, 0.9301], ["H", "1a", 0.4172, 0.3678, 0.1211], ["H", "1a", 0.407, 0.2477, 0.3374], ["H", "1a", 0.47, 0.8417, 0.3835], ["H", "1a", 0.5202, 0.0016, 0.8731], ["H", "1a", 0.5127, 0.6208, 0.2468], ["H", "1a", 0.5257, 0.5702, 0.4334], ["H", "1a", 0.5587, 0.0901, 0.3292], ["H", "1a", 0.5619, 0.8051, 0.7612], ["H", "1a", 0.5676, 0.547, 0.6239], ["H", "1a", 0.5946, 0.2974, 0.1901], ["H", "1a", 0.6174, 0.9247, 0.1416], ["H", "1a", 0.6412, 0.4909, 0.8493], ["H", "1a", 0.7318, 0.1112, 0.8437], ["H", "1a", 0.7344, 0.7436, 0.2467], ["H", "1a", 0.8206, 0.417, 0.9146], ["H", "1a", 0.8254, 0.512, 0.1281], ["H", "1a", 0.8253, 0.2164, 0.5952], ["H", "1a", 0.8438, 0.8289, 0.8247], ["H", "1a", 0.8604, 0.9303, 0.0058], ["H", "1a", 0.8972, 0.0125, 0.5935], ["H", "1a", 0.9323, 0.2508, 0.0577], ["H", "1a", 0.9376, 0.5603, 0.7367], ["H", "1a", 0.9884, 0.9466, 0.7388], ["H", "1a", 0.9675, 0.4328, 0.5425], ["O", "1a", 0.0191, 0.0481, 0.896], ["O", "1a", 0.188, 0.5229, 0.0129], ["O", "1a", 0.4816, 0.2656, 0.7136], ["O", "1a", 0.5311, 0.762, 0.932], ["O", "1a", 0.5929, 0.2221, 0.0302], ["O", "1a", 0.9503, 1.0009, 0.2165], ["N", "1a", 0.1224, 0.7391, 0.927], ["N", "1a", 0.6588, 0.5702, 0.0126], ["S", "1a", 0.4445, 0.182, 0.5062], ["S", "1a", 0.9327, 0.0815, 0.424]], "relaxed_in": "r²SCAN+rVV10", "before_relaxation": {"source": "a measured one from the Crystallography Open Database", "space_group": "P1", "cell": {"a": 7.659, "b": 7.971, "c": 12.891, "alpha": 99.21, "beta": 90.73, "gamma": 99.14}, "sites": [["C", "1a", 0, 0, 0], ["C", "1a", 0.0009, 0.1421, 0.1902], ["C", "1a", 0.0079, 0.4308, 0.4539], ["C", "1a", 0.0227, 0.296, 0.2739], ["C", "1a", 0.0252, 0.1668, 0.0777], ["C", "1a", 0.0499, 0.5904, 0.4248], ["C", "1a", 0.0688, 0.46, 0.2472], ["C", "1a", 0.0762, 0.6085, 0.752], ["C", "1a", 0.0819, 0.6081, 0.3218], ["C", "1a", 0.1142, 0.7864, 0.8203], ["C", "1a", 0.1388, 0.8877, 0.0138], ["C", "1a", 0.1495, 0.491, 0.8191], ["C", "1a", 0.1534, 0.5876, 0.9308], ["C", "1a", 0.4411, 0.1486, 0.373], ["C", "1a", 0.4846, 0.0034, 0.5531], ["C", "1a", 0.4886, 0.8561, 0.4787], ["C", "1a", 0.5124, 0.9913, 0.6607], ["C", "1a", 0.516, 0.1438, 0.7449], ["C", "1a", 0.5166, 0.7035, 0.5077], ["C", "1a", 0.5391, 0.8334, 0.688], ["C", "1a", 0.5404, 0.6889, 0.6123], ["C", "1a", 0.5424, 0.7959, 0.13], ["C", "1a", 0.5504, 0.286, 0.9363], ["C", "1a", 0.5523, 0.3606, 0.1231], ["C", "1a", 0.5714, 0.7177, 0.0178], ["C", "1a", 0.5804, 0.135, 0.8546], ["C", "1a", 0.615, 0.6822, 0.1994], ["C", "1a", 0.6702, 0.5316, 0.1232], ["C", "1a", 0.6716, 0.4526, 0.9281], ["C", "1a", 0.941, 0.1278, 0.5601], ["C", "1a", 0.9738, 0.8997, 0.816], ["C", "1a", 0.9945, 0.2808, 0.3813], ["H", "1a", 0.0506, 0.2037, 0.5863], ["H", "1a", 0.0569, 0.6903, 0.476], ["H", "1a", 0.0718, 0.378, 0.8123], ["H", "1a", 0.0919, 0.4692, 0.1765], ["H", "1a", 0.1094, 0.7194, 0.2993], ["H", "1a", 0.1259, 0.8368, 0.0793], ["H", "1a", 0.1353, 0.6079, 0.685], ["H", "1a", 0.1424, 0.2304, 0.0712], ["H", "1a", 0.2302, 0.8547, 0.8089], ["H", "1a", 0.254, 0.9572, 0.0117], ["H", "1a", 0.2704, 0.474, 0.798], ["H", "1a", 0.3341, 0.0667, 0.3513], ["H", "1a", 0.4151, 0.8004, 0.136], ["H", "1a", 0.4237, 0.2999, 0.9351], ["H", "1a", 0.4289, 0.3836, 0.1161], ["H", "1a", 0.4302, 0.2519, 0.3449], ["H", "1a", 0.4724, 0.8635, 0.4078], ["H", "1a", 0.516, 0.0317, 0.8739], ["H", "1a", 0.5204, 0.6405, 0.244], ["H", "1a", 0.524, 0.6076, 0.4541], ["H", "1a", 0.547, 0.099, 0.352], ["H", "1a", 0.5621, 0.8231, 0.7613], ["H", "1a", 0.5631, 0.5825, 0.6324], ["H", "1a", 0.5728, 0.3156, 0.1894], ["H", "1a", 0.6171, 0.9084, 0.1432], ["H", "1a", 0.6439, 0.4988, 0.862], ["H", "1a", 0.7113, 0.1271, 0.8564], ["H", "1a", 0.7177, 0.7543, 0.2413], ["H", "1a", 0.7938, 0.4289, 0.928], ["H", "1a", 0.7959, 0.518, 0.1316], ["H", "1a", 0.8497, 0.1867, 0.5833], ["H", "1a", 0.8601, 0.8338, 0.8282], ["H", "1a", 0.882, 0.9327, 0.003], ["H", "1a", 0.9262, 0.0226, 0.5883], ["H", "1a", 0.9393, 0.2339, 0.0554], ["H", "1a", 0.9535, 0.5707, 0.7391], ["H", "1a", 0.9708, 0.9387, 0.7467], ["H", "1a", 0.9788, 0.4266, 0.5235], ["O", "1a", 0.0101, 0.0488, 0.8969], ["O", "1a", 0.1814, 0.5309, 0.0121], ["O", "1a", 0.4707, 0.275, 0.7239], ["O", "1a", 0.5305, 0.7693, 0.9374], ["O", "1a", 0.586, 0.2348, 0.0364], ["O", "1a", 0.9586, 0.9971, 0.2124], ["N", "1a", 0.1225, 0.7471, 0.9262], ["N", "1a", 0.6527, 0.5805, 0.0197], ["S", "1a", 0.4504, 0.1991, 0.5155], ["S", "1a", 0.9418, 0.0751, 0.419]]}}, "values": {"formation_energy_eV_per_atom": -0.196, "energy_above_hull_meV_per_atom": 169, "cohesive_energy_eV_per_atom": 4.8, "band_gap_eV": 2.7, "gap_is_direct": false, "least_direct_gap_eV": 2.76, "density_g_per_cm3": 1.41, "volume_Å3_per_atom": 9.01, "magnetic_order": "none", "covalent_groups_of_non_metals_per_formula_unit": {"C16H19NO3S": 1}, "dimensions_of_bonding": 0, "is_polar": true, "nearest_neighbours_Å": {"C–H": 1.08, "C–O": 1.23, "C–N": 1.35, "C–C": 1.38, "C–S": 1.75}, "neighbours": {"C1 and C23": "1 H at 1.10 Å, 1 O at 1.44 Å and 2 C at 1.51 to 1.53 Å", "C2 and C18": "1 O at 1.23 Å and 2 C at 1.47 to 1.51 Å", "C3, C6, C7, C9, C16, C19, C20 and C21": "1 H at 1.08 to 1.09 Å and 2 C at 1.38 to 1.40 Å (C–C–C 119 to 122°)", "C4 and C17": "3 C at 1.40 to 1.47 Å", "C5, C8, C12, C22, C26 and C27": "2 H at 1.09 to 1.10 Å (104 to 109° apart) and 2 C at 1.51 to 1.54 Å (C–C–C 103 to 115°)", "C10 and C28": "1 H at 1.09 to 1.10 Å, 1 N at 1.45 Å and 2 C at 1.51 to 1.54 Å", "C11 and C29": "2 H at 1.09 to 1.10 Å (110° apart), 1 N at 1.44 Å and 1 C at 1.52 to 1.53 Å (N–C–C 109°)", "C13 and C25": "1 O at 1.23 Å, 1 N at 1.35 Å (O–C–N 125°) and 1 C at 1.51 Å", "C14 and C30": "3 H at 1.09 Å and 1 S at 1.80 to 1.81 Å", "C15 and C32": "2 C at 1.40 to 1.42 Å (118° apart) and 1 S at 1.75 to 1.76 Å", "C24 and C31": "2 H at 1.09 to 1.10 Å (109 to 110° apart), 1 O at 1.42 to 1.43 Å and 1 C at 1.51 to 1.52 Å (O–C–C 110 to 112°)", "H1, H2, H3, H4, H5, H6, H7, H8, H9, H10, H11, H12, H13, H14, H15, H16, H17, H18, H19, H20, H21, H22, H23, H24, H25, H26, H27, H28, H29, H30, H31, H32, H33, H34, H35, H36, H37 and H38": "1 C at 1.08 to 1.10 Å", "O1 and O5": "2 C at 1.42 to 1.44 Å (111 to 112° apart)", "O2, O3, O4 and O6": "1 C at 1.23 Å", "N1 and N2": "3 C at 1.35 to 1.45 Å", "S1 and S2": "2 C at 1.75 to 1.81 Å (102° apart)"}, "lowest_mixture_of_other_formulas": [{"formula": "C", "share_of_atoms": 0.344}, {"formula": "CH4", "space_group": "I-43m", "share_of_atoms": 0.281, "formation_energy_eV_per_atom": -0.258, "structure_is_from": "the Materials Project"}, {"formula": "H2O", "space_group": "R-3", "share_of_atoms": 0.225, "formation_energy_eV_per_atom": -1.067, "structure_is_from": "the Materials Project"}, {"formula": "(NH4)2S", "space_group": "Fm-3m", "share_of_atoms": 0.103, "formation_energy_eV_per_atom": -0.377, "structure_is_from": "OQMD"}, {"formula": "(NH4)2S5", "space_group": "P2_1/c", "share_of_atoms": 0.047, "formation_energy_eV_per_atom": -0.3, "structure_is_from": "the Materials Project"}], "energy_above_that_mixture_meV_per_atom": 169}, "measured": ["Measured at 170 K: a = 7.659 Å, b = 7.971 Å, c = 12.891 Å, α = 99.21°, β = 90.73° and γ = 99.14° (Iwumene et al., Chemical Science, 2022; COD 1566046). The relaxed volume is 5.9% smaller. In the measured cell, the relaxed fractional coordinates put every atom but H within 0.21 Å of its measured place, and every H within 0.41 Å. A measured place of H is often rough, above all where it was found with X-rays, which hardly see H and put it too near the atom that it is bonded to."], "notes_on_the_results": {"notes": ["DFT reaches this structure both by itself and after a learned potential has taken the relaxation's first steps. No distortion of lower symmetry was looked for, except any that an order of spins or orbitals brings, so the crystal may be unstable against one.", "Its volume ends 6% smaller than in the measured structure from which it began. The calculation leaves out thermal and zero-point expansion.", "The strongest bonds, judged by their lengths, form separate C₁₆H₁₉O₃NS groups, and the shortest contact between those is H–H at 2.04 Å. Between atoms other than H it is C–O at 2.89 Å.", "No moments survive from a start with parallel spins.", "The band gap is indirect, from a point near k = (−0.28, 0.28, 0.28) to the zone-boundary point k = (0, 0.5, −0.5). The least direct gap lies at a point near k = (0.21, −0.36, 0.45). Here k is in the reciprocal axes of the conventional cell."]}, "run_times": {"relaxation_and_ground_state": ["The learned potential PET-MAD, first guess at the structure, which DFT may not use (80 atoms): 96 s on 4 vCPUs (AMD EPYC).", "r²SCAN+rVV10 single point, 2 runs (80 atoms, spin-polarised): 29 s (12 k-points) and 70 s (18 k-points) on 16 vCPUs (Intel Xeon).", "r²SCAN+rVV10 relaxation, 4 runs (80 atoms): from 23 s (18 k-points, 2 steps) to 1.8 min (60 k-points, 2 steps) on 16 vCPUs (Intel Xeon), summing to 4.8 min.", "r²SCAN+rVV10 single point with band energies, 3 runs (80 atoms, 18 k-points): from 44 s (bands at 15 k-points) to 88 s (bands at 52 k-points) on 16 vCPUs, summing to 3.0 min.", "Together these used 2.6 vCPU-hours."]}}